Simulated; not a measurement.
{"formula": "SnGeTeSe", "space_group": "R3m", "property": "band gap", "method": {"name": "HSE06, without phonons or spin–orbit coupling, but for the values that name the coupling", "program": "dft", "known_error": "In our tests on 27 semiconductors to which it gave under 1 eV, HSE06 missed the measured gap by 0.2 eV on average."}, "notes": ["HSE06's band edges were sought on its k-mesh, at points where the ground state's bands lie at or near their edges, and where its own levels pointed to a narrower gap. So a place that symmetry doesn't fix is usually taken from those bands, and is only rough.", "The change that spin–orbit coupling makes to the gap is from HSE06 made self-consistent with it.", "In our tests on 16 gaps under 4 eV, HSE06 with the coupling was 0.2 eV narrower than measured on average, and it can be 1 eV narrower in an ionic crystal.", "Coordinates of k are in the reciprocal axes of the conventional cell."], "caution": "Some of these results are doubtful; see the notes after them.", "values": {"band_gap_eV": 0.06, "gap_type": "indirect", "valence_top_at": "near k = (0.03, 0.03, 0)", "conduction_bottom_at": "near k = (0, 0.4, 0.03)", "least_direct_gap_eV": 1.2, "least_direct_gap_at": "near k = (0.03, 0.01, 0)", "band_gap_with_spin_orbit_eV": 0.0}, "structure": {"cell": {"a": 3.987, "c": 26.236}, "sites": [["Sn", "3a", 0, 0, 0], ["Ge", "3a", 0, 0, 0.174], ["Te", "3a", 0, 0, 0.4489], ["Se", "3a", 0, 0, 0.609]], "relaxed_in": "r²SCAN+rVV10", "starting_structure": "a calculated one from the Alexandria database"}, "ground_state": {"method": "r²SCAN+rVV10", "program": "dft", "energy_above_hull_meV_per_atom": 91, "band_gap_eV": 0.0, "band_gap_with_spin_orbit_eV": 0.0, "magnetic_order": "none"}, "notes_on_the_results": {"notes": ["With the coupling, any gap is under 0.05 eV.", "The remaining notes are on the crystal's structure and ground state.", "The ground state's bands, in r²SCAN+rVV10, touch or overlap only slightly, and that functional can close a real gap."]}, "run_times": {"this_property": ["HSE06 single point with band energies (4 atoms, 121 k-points, bands at 4 k-points): 35 s on 16 vCPUs (Intel Xeon).", "HSE06+SOC single point with band energies (4 atoms, 121 k-points, bands at 3 k-points): 3.4 min on 16 vCPUs (Intel Xeon).", "Together these used 64 vCPU-minutes."]}}